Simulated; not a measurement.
{"formula": "SnP2S6", "space_group": "R3", "property": "the band gap in LAK, TASK, mTASK or HLE17, semilocal stand-ins for a hybrid", "method": {"name": "a meta-GGA made for gaps, starting from the crystal as relaxed in r²SCAN+rVV10", "program": "VASP 6.6.1", "settings": {"functional": "LAK"}, "run_in": "LAK", "in_general": "Each meta-GGA is self-consistent on the ground state's structure and magnetic order, without spin–orbit coupling. Against measured gaps, our mean signed errors for s–p semiconductors and for insulators over 4.5 eV were: TASK +0.1 and −0.5 eV, mTASK +0.4 and +0.5, LAK −0.2 and −2.4, HLE17 −0.3 and −1.7, and r²SCAN −0.6 and −2.5. All were low for oxides with empty d shells, and TASK averaged −0.7 in oxides and fluorides. VASP gives the levels, and our own scripts find the band edges. Any check in GPAW calls Libxc through a wrapper of our own for LAK and HLE17, and makes some of its PAW files afresh."}, "structure": {"cell": {"a": 6.017, "c": 19.484}, "sites": [["Sn", "3a", 0, 0, 0], ["P", "3a", 0, 0, 0.2757], ["P", "3a", 0, 0, 0.3896], ["S", "9b", 0.0122, 0.3393, 0.0845], ["S", "9b", 0.0132, 0.676, 0.9148]], "relaxed_in": "r²SCAN+rVV10", "starting_structure": "a calculated one from the Materials Project"}, "values": {"band_gap_in_LAK_in_eV": 1.9, "excess_of_the_least_direct_gap_over_the_band_gap_in_LAK_in_eV": 0.16}, "notes_on_the_results": {"notes": ["Band gap in LAK, by VASP, on the structure that r²SCAN+rVV10 gave: 1.90 eV, indirect, from a point near k = (0.68, −0.35, 0.22) to Γ. The least direct gap is 2.06 eV, at a point near k = (0.66, −0.36, 0.01). Here k is in the reciprocal axes of the conventional cell.", "Band gap in r²SCAN+rVV10 itself, by our DFT code in the ground state: 1.56 eV, indirect, from a point near k = (0.68, −0.34, 0.25) to Γ."]}, "run_times": {"this_calculation": ["VASP, LAK ground state and band-edge search (9 atoms, 4×4×4 k-mesh): 2.9 min on 16 vCPUs (AMD EPYC)."]}}